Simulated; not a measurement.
{"formula": "RbTlRuBr6", "space_group": "P312", "property": "effective masses", "method": {"name": "r²SCAN+rVV10 without spin–orbit coupling or phonons, as the bare bands' conductivity masses, averaged over each edge's carriers at 300 K", "program": "The DFT code and BoltzTraP2 26.3.1"}, "notes": ["A carrier's mass is the harmonic mean over directions.", "The distance to the next band is the least at one k-point, among the states within 0.1 eV of the edge.", "A density-of-states mass gives the effective density of states at 300 K, and can lie under the conductivity mass where a band isn't parabolic.", "Spin–orbit coupling on its heavy atoms can change the masses markedly."], "caution": "Some of these results are doubtful; see the notes after them.", "values": {"electron_mass_mₑ": 2.7, "electron_masses_by_direction_mₑ": {"in the ab plane": 4.2, "along c": 1.6}, "electron_density_of_states_mass_mₑ": 2.2, "effective_density_of_conduction_states_at_300_K_per_cm3": 8.5e+19, "conduction_bottom_at": "Γ", "distance_to_the_next_conduction_band_eV": 1.42, "hole_mass_mₑ": 5.8, "hole_masses_by_direction_mₑ": {"in the ab plane": 5.1, "along c": 8.2}, "hole_density_of_states_mass_mₑ": 12, "effective_density_of_valence_states_at_300_K_per_cm3": 9.9e+20, "valence_top_at": "L", "distance_to_the_next_valence_band_eV": 0.0}, "structure": {"cell": {"a": 7.025, "c": 7.272}, "sites": [["Rb", "1a", 0, 0, 0], ["Tl", "1d", "1/3", "2/3", 0.5], ["Ru", "1f", "2/3", "1/3", 0.5], ["Br", "6l", 0.3806, 0.0393, 0.6993]], "relaxed_in": "r²SCAN+rVV10", "starting_structure": "a calculated one from the Alexandria database"}, "ground_state": {"method": "r²SCAN+rVV10", "program": "dft", "energy_above_hull_meV_per_atom": 92, "magnetic_order": "none"}, "notes_on_the_results": {"notes": ["The gap of these bands, 0.68 eV, is well under HSE06's with spin–orbit coupling, 1.15, but HSE06 can overstate the gaps of such compounds, so either may be the nearer.", "The remaining notes are on the crystal's structure and ground state.", "At its size, the gap in r²SCAN+rVV10 is typically 20 to 40% too narrow, by our tests, and can be under half the real one."], "on_the_method": {"known_error": "We have no test on bands as narrow as its holes', whose masses depend strongly on the functional, and whose real carriers often hop as small polarons."}}, "run_times": {"this_property": ["r²SCAN+rVV10 single point with band energies (9 atoms, 81 k-points, bands at 33 k-points): 20 s on 4 vCPUs (Intel Xeon).", "r²SCAN+rVV10 single point with band energies, 4 runs (9 atoms, 81 k-points): from 11 s (bands at 103 k-points) to 32 s (bands at 320 k-points) on 16 vCPUs, summing to 77 s.", "BoltzTraP2, band interpolation and Boltzmann transport (9 atoms, 3 bands, 287 irreducible k-points): 3 s on 4 vCPUs (AMD EPYC).", "Together these used 22 vCPU-minutes."]}}